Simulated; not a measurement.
{"formula": "Ba3La3ScSe8", "space_group": "R-3m", "property": "relaxed structure and formation energy", "method": {"name": "r²SCAN+rVV10", "program": "dft"}, "notes": ["A learned potential took the relaxation's first steps, and DFT finished it. No distortion of lower symmetry was looked for, except any that an order of spins or orbitals brings, so the crystal may be unstable against one.", "The hull is built from a list of measured and predicted phases of these elements, in the same method. Most of those were relaxed by a learned potential and then loosely by DFT, which in a few left the potential's cell as it was.", "In our tests the cohesive energies of 22 transition metals missed by 0.4 eV per atom on average, and a compound carries its elements' errors in proportion.", "The states at the Fermi level are averaged over about 0.1 eV.", "A label such as Se1 counts that element's sites, in the structure's order.", "The formation energy is relative to bcc Ba, double hcp La, hcp Sc (ferromagnetic in r²SCAN+rVV10, unlike the real metal; the moments lower that metal by about 40 meV per Sc atom) and trigonal Se.", "Our list of phases has no other structure of this formula, so none was compared."], "structure": {"cell": {"a": 8.636, "c": 22.523}, "sites": [["Ba", "9d", 0.5, 0, 0.5], ["La", "9e", 0.5, 0, 0], ["Sc", "3a", 0, 0, 0], ["Se", "6c", 0, 0, 0.2568], ["Se", "18h", 0.1551, 0.8449, 0.0701]], "relaxed_in": "r²SCAN+rVV10", "before_relaxation": {"source": "a calculated one from the Alexandria database", "space_group": "R-3m", "cell": {"a": 8.698, "c": 22.72}, "sites": [["Ba", "9d", 0.5, 0, 0.5], ["La", "9e", 0.5, 0, 0], ["Sc", "3a", 0, 0, 0], ["Se", "6c", 0, 0, 0.2574], ["Se", "18h", 0.1554, 0.8446, 0.0695]]}}, "values": {"formation_energy_eV_per_atom": -2.239, "energy_above_hull_meV_per_atom": 65, "cohesive_energy_eV_per_atom": 5.25, "band_gap_eV": 0.0, "states_at_fermi_level_per_eV_per_atom": 0.35, "unenhanced_sommerfeld_coefficient_mJ_per_K2_per_mol_of_atoms": 0.82, "density_g_per_cm3": 5.15, "volume_Å3_per_atom": 32.33, "magnetic_order": "none", "dimensions_of_bonding": 3, "is_polar": false, "nearest_neighbours_Å": {"Sc–Se": 2.81, "La–Se": 3.03, "Ba–Se": 3.21}, "neighbours": {"Ba": "6 Se (2 at 3.21 and 4 at 3.25 Å) [BaSe₆ octahedron, angles 76 to 104°]", "La": "6 Se at 3.03 Å [LaSe₆ octahedron, angles 81 to 99°]", "Sc": "6 Se at 2.81 Å [ScSe₆ octahedron]", "Se1": "3 La at 3.03 Å and 3 Ba at 3.21 Å", "Se2": "1 Sc at 2.81 Å, 2 La at 3.03 Å and 2 Ba at 3.25 Å"}, "lowest_mixture_of_other_formulas": [{"formula": "BaLa2Se4", "space_group": "I-42d", "share_of_atoms": 0.373, "formation_energy_eV_per_atom": -2.383, "structure_is_from": "the Materials Project"}, {"formula": "BaSe", "space_group": "Fm-3m", "share_of_atoms": 0.293, "formation_energy_eV_per_atom": -2.395, "structure_is_from": "the Materials Project"}, {"formula": "LaSe", "space_group": "Fm-3m", "share_of_atoms": 0.187, "formation_energy_eV_per_atom": -2.274, "structure_is_from": "the Materials Project"}, {"formula": "Sc5Se6", "space_group": "C2/m", "share_of_atoms": 0.147, "formation_energy_eV_per_atom": -1.963, "structure_is_from": "Alexandria"}], "energy_above_that_mixture_meV_per_atom": 65}, "notes_on_the_results": {"notes": ["Through its 6 Se, Ba shares edges with 4 Ba, 4 La and 2 Sc, and corners with 6 La. Through its 6 Se, La shares edges with 4 Ba, 4 La and 2 Sc, and corners with 6 Ba. Through its 6 Se, Sc shares edges with 6 Ba and 6 La.", "No lower state came from starting with parallel or opposed spins.", "Its Fermi level lies about 0.8 eV above a gap of about 1.8 eV, with 2 electrons between them for every 15 atoms."], "on_the_method": {"known_error": "On compounds with a large volume per atom in our tests, it missed measured formation enthalpies by 0.06 eV per atom and volumes by 1.7% on average. Its competing phases and elements may have used any of our builds. Put on one zero, their energies agreed within 0.13 meV per atom in nine of ten, but about one magnetic run in fifty ended in another state."}}, "run_times": {"relaxation_and_ground_state": ["The learned potential PET-MAD, first guess at the structure, which DFT may not use (15 atoms): 12 s on 4 vCPUs (AMD EPYC).", "r²SCAN+rVV10 single point, 2 runs (15 atoms): 23 s (4×4×4 k-mesh, light settings) and 36 s (25 k-points, spin-polarised) on 4 vCPUs (Intel Xeon).", "r²SCAN+rVV10 single point, 8 runs: from 15 s (15 atoms, 6×6×6 k-mesh) to 39 s (30 atoms, 32 k-points, spin-polarised, light settings) on 16 vCPUs, summing to 3.0 min.", "r²SCAN+rVV10 relaxation (15 atoms, 108 k-points, 5 steps): 16 s on 16 vCPUs (Intel Xeon).", "r²SCAN+rVV10 single point with band energies (15 atoms, 100 k-points, bands at 65 k-points): 24 s on 16 vCPUs (Intel Xeon).", "Together these used 63 vCPU-minutes."]}}